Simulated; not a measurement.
{"formula": "Hf2Pt9Sb", "space_group": "P4/mmm", "property": "Bader charges", "method": {"name": "r²SCAN, with Bader's analysis of the density", "program": "our DFT code", "known_error": "In our tests on over 100 crystals, our DFT code's and VASP's mean charges of an element differed by 0.01 e in the median, and by about 0.3 e at most, in perchlorates, where our DFT code's match a calculation with all the electrons."}, "notes": ["Sites are numbered by element in the order of the structure's list, and are given only where an element's atoms differ by 0.05 e or more.", "A Bader charge is not an oxidation state: in a salt it's usually smaller, and in an alloy it also counts how the atoms share the space.", "Our own script averages the atoms' charges, and gives any maximum of the density on a bond between two like atoms of a non-metal or metalloid to those atoms.", "Electrons between the atoms, as in an electride, count as an atom's unless the density has a maximum there.", "The values leave out spin–orbit coupling."], "values": {"mean_charges_e": {"Hf": 2.01, "Pt": -0.55, "Sb": 0.9}, "charges_of_unlike_sites_e": {"Pt1": -0.42, "Pt2": -0.66, "Pt3": -0.6, "Pt4": -0.49}, "mean_basin_volumes_Å3": {"Hf": 11.3, "Pt": 17.5, "Sb": 15.9}}, "structure": {"cell": {"a": 4.015, "c": 12.131}, "sites": [["Hf", "2g", 0, 0, 0.3353], ["Pt", "1c", 0.5, 0.5, 0], ["Pt", "2e", 0, 0.5, 0.5], ["Pt", "2h", 0.5, 0.5, 0.3354], ["Pt", "4i", 0, 0.5, 0.1735], ["Sb", "1a", 0, 0, 0]], "relaxed_in": "r²SCAN", "starting_structure": "a calculated one from the Alexandria database"}, "ground_state": {"method": "r²SCAN", "program": "our DFT code", "energy_above_hull_meV_per_atom": 45, "magnetic_order": "none"}, "run_times": {"this_property": ["Our DFT code, r²SCAN single point with Bader charges (12 atoms, 432 k-points): 56 s on 4 vCPUs (Intel Xeon)."]}}